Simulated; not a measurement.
{"molecule": "In(OEt)", "what": "The cross section and rate for the ionisation of ethoxoindium by electrons, with its polarisability, in the gas", "formula": "C2H5InO", "ligands": {"OEt": "ethoxo"}, "about": "Each species is calculated as one molecule in vacuum, in its lowest form found. Molecules are chosen to fill series, and some have never been made.", "series": ["The ions of M(OEt), in the gas", "The ions of InX, in the gas", "The ions of InHₙ(OEt), in the gas", "The ions of InMeₙ(OEt), in the gas", "The ions of InClₙ(OEt), in the gas", "The ions of In(OEt)ₙ, in the gas"], "method": {"structure": "The lowest form found of the neutral, a singlet, from starts that the learned potential OrbMol-v2 proposed. It was relaxed in ωB97X-D3(BJ), in PySCF.", "cross_section": "The binary-encounter-Bethe (BEB) model of Kim and Rudd (Phys. Rev. A 50, 3954), a formula with no fitted constant, on the binding and kinetic energies of Hartree–Fock orbitals from PySCF 2.15.1. Those are in def2-TZVP. The level with the largest share (75%) of the orbital that ωB97X-D3(BJ)'s ion lacks is moved to ωB97M-V's vertical ionisation energy, as is any that lies above that, and the others keep Hartree–Fock's energies, which are often too deep. The rates depend strongly on those levels, so they're rougher than the peak. It's the total over all the ions that a collision gives, but leaves out excitation followed by autoionisation. Orbitals of like energies are listed together. Atoms beyond Ne have that basis uncontracted, and SBKJC core potentials, after Huo and Kim (Chem. Phys. Lett. 319, 576). Ionisation from those cores is left out.", "on_G₀W₀'s_levels": "The same sum, on ωB97X-D3(BJ)'s orbitals in that basis, with their binding energies from PySCF's G₀W₀ (density-fitted, by analytic continuation), and with no level moved. Each estimates a band of the photoelectron spectrum, without spin–orbit coupling, though beyond about 20 eV a real band often breaks up into satellites. Levels that DFT puts deeper than 40 eV only keep DFT's energies, and are marked so. A level's make-up is Löwdin's, in the free atoms' orbitals.", "dipole_and_polarisability": "ωB97M-V without its VV10 term, in PySCF, with all electrons in x2c-TZVPPall and diffuse functions. The polarisability is the electronic part alone, from the dipole in small static fields."}, "checks_against_measurements": ["On 13 measured peak cross sections of main-group molecules (etchants, CO2 and halides of Si, Ga, Ge and Sn), BEB on Hartree–Fock's levels is off by a mean of 1.54 Å² (20.6%), and it misses the limits that were set beforehand (20% in values, 50% in their differences, and 85% of those with the right sign). Its mean signed error is -9.8%, and its largest is 3.71 Å². Its differences between related molecules are 38% off, and 10 of the 11 that are clearly not zero have the right sign. On those 13, BEB on G₀W₀'s levels is off by 22.7%, and misses the limits too. On 7 more (alcohols, oxides of nitrogen and C2H2), which are too few to judge, the two are off by 12.5% and 20.6%, or 16.1% and 19.5% with a rough value for SiMe4.", "The rates, and the cross sections away from the peak, aren't checked.", "On 240 measured photoelectron bands up to 20 eV, of 50 small closed-shell molecules with no metal (matched in order), G₀W₀ is off by a mean of 0.24 eV (1.6%) and at most 1.0 eV, which passes the limit of 3% that was set beforehand. On 58 measured first bands of closed shells, many with heavy atoms, G₀W₀ is off by a mean of 0.15 eV (1.3%) and at most 0.5 eV, which passes the limit of 3% that was set beforehand. Radicals' aren't checked.", "On 16 measured polarisabilities (of hydrides, halides, three metallocenes and OsO4), ωB97M-V is off by a mean of 0.31 Å³ (3.6%), which passes the limit of 6% that was set beforehand, as do its trends. It had no case like this one, so this counts as unchecked."], "vertical_ionisation_energy_eV": {"ωB97M-V": 8.62, "PBE0-D3(BJ)": 8.41, "r²SCAN-D4": 8.38, "B2GP-PLYP-D3(BJ)": 8.67, "CCSD(T)": 8.72}, "Hartree–Fock_orbitals_[binding_eV,kinetic_eV,electrons]": [[8.7, 26.3, 2, "moved to the ionisation energy"], [10.7, 50.5, 2], [11.3, 49.1, 2], [14.0, 32.9, 4], [15.4, 43.7, 2], [16.3, 36.8, 2], [16.9, 27.4, 2], [22.0, 41.1, 2], [26.6, 62.9, 2], [27.5, 122.5, 8], [27.7, 96.2, 2], [34.8, 68.7, 2], [96.9, 89.5, 6], [144.3, 59.7, 2], [305.6, 436.0, 4], [557.5, 794.5, 2]], "BEB_cross_section_Å²": {"10 eV": 0.298, "12 eV": 0.885, "15 eV": 2.01, "20 eV": 4.25, "30 eV": 7.45, "50 eV": 10.4, "70 eV": 11.1, "100 eV": 11.0, "200 eV": 9.05, "500 eV": 5.53, "1000 eV": 3.42}, "its_peak": {"eV": 78, "Å²": 11.2}, "BEB_rate_coefficient_for_Maxwellian_electrons_m³_per_s": {"kT = 2 eV": {"value": 4.4e-16, "with_the_methods'_highest_and_lowest_ionisation_energies": [4.2e-16, 5e-16]}, "kT = 3 eV": {"value": 2.9e-15, "with_the_methods'_highest_and_lowest_ionisation_energies": [2.8e-15, 3.2e-15]}, "kT = 5 eV": {"value": 1.6e-14, "with_the_methods'_highest_and_lowest_ionisation_energies": [1.6e-14, 1.7e-14]}, "kT = 10 eV": {"value": 7.9e-14, "with_the_methods'_highest_and_lowest_ionisation_energies": [7.8e-14, 8.1e-14]}}, "on_G₀W₀'s_levels": {"G₀W₀_levels_[binding_eV,kinetic_eV,electrons,make-up]": [[8.8, 40.3, 2, "38% O 2p, 38% In 5s"], [9.3, 52.9, 2, "70% O 2p"], [10.5, 43.5, 2, "40% O 2p, 33% In 5s"], [13.1, 32.4, 4, "50% C 2p, 35% H 1s"], [14.2, 41.2, 2, "45% C 2p, 32% O 2p"], [15.0, 38.6, 2, "43% C 2p, 27% O 2p"], [15.7, 26.9, 2, "61% C 2p, 26% H 1s"], [19.7, 43.2, 2, "30% H 1s, 29% C 2s"], [23.4, 81.9, 2, "48% In 4d, 23% C 2s"], [24.2, 75.4, 2, "46% In 4d, 28% C 2s"], [24.3, 121.2, 8, "100% In 4d"], [29.2, 68.4, 2, "61% O 2s"], [84.6, 89.8, 6, "100% In 4p", "DFT's"], [127.8, 60.5, 2, "100% In 4s", "DFT's"], [279.7, 435.5, 4, "99% C 1s", "DFT's"], [521.3, 793.9, 2, "100% O 1s", "DFT's"]], "BEB_cross_section_Å²": {"10 eV": 0.272, "12 eV": 0.975, "15 eV": 2.28, "20 eV": 4.84, "30 eV": 8.47, "50 eV": 11.7, "70 eV": 12.5, "100 eV": 12.3, "200 eV": 10.1, "500 eV": 6.15, "1000 eV": 3.8}, "its_peak": {"eV": 78, "Å²": 12.5}, "BEB_rate_coefficient_for_Maxwellian_electrons_m³_per_s": {"kT = 2 eV": 4.8e-16, "kT = 3 eV": 3.3e-15, "kT = 5 eV": 1.9e-14, "kT = 10 eV": 8.9e-14}, "agreement": "Its first level, at 8.75 eV, is 2% above ωB97M-V's vertical ionisation energy without its spin–orbit shift. Its peak is 12% above that on Hartree–Fock's levels, and its rate at kT = 3 eV is 11% above theirs."}, "in_ωB97M-V": {"dipole_moment_D": 1.6, "mean_polarisability_Å³": 11.0}, "atoms_in_ωB97X-D3(BJ)_Å": "In 0.000 0.000 0.000; C 1.640 0.203 2.968; C 0.754 1.420 2.716; O 0.074 1.349 1.499; H 1.036 -0.712 2.984; H 2.164 0.276 3.925; H 2.392 0.108 2.177; H 1.377 2.326 2.741; H 0.032 1.513 3.541", "run_times": ["ωB97X-D3(BJ) relaxations of a neutral species, with its vibrations, and its single points in four functionals and with spin–orbit coupling, and its ions at that structure, its Hartree–Fock orbitals and its dipole in small fields, in PySCF (9 atoms): 562 s on 4 vCPUs (AMD EPYC).", "ωB97X-D3(BJ) single points of a neutral and its cation, with the neutral's Hartree–Fock orbitals and G0W0 levels, in PySCF (9 atoms): 43 s on 4 vCPUs (AMD EPYC)."]}